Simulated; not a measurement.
{"formula": "Y8As4PS3", "space_group": "R-3m", "property": "optical response and colour of a metal", "method": {"name": "r²SCAN", "program": "dft", "known_error": "In our tests on 21 metals, its reflectance near 633 nm missed the measured one by 4 percentage points in the median, but by 19 to 28 in copper, TiN and AuAl₂, and in an earlier test by 38 in VN."}, "notes": ["The spectrum is that of independent particles, without local fields or spin–orbit coupling. The free electrons' damping isn't calculated, but taken as 0.1 eV. The transitions between bands are smeared by 0.1 eV, and their lifetimes, which would smooth peaks and dips, are left out.", "A reflectance is a flat surface's at normal incidence, and the colour is that of its mirror reflection in daylight. They and ε are means over polarisations. The film is free-standing and has that mean ε, and the sunlight is AM1.5G. The sphere is far smaller than the wavelength, and a value for a range is a mean over photon energy.", "The lowest plasmon is taken as the first energy at which ε₁ rises through zero with an ε₂ under 2, or under 5 if that zero is sharp. The strongest peak of energy loss can lie far higher."], "values": {"unscreened_plasma_energy_of_free_electrons_eV": 4.53, "polarisation_of_plasmon_and_onset": "none, as they are those of the mean ε", "lowest_plasmon_eV": 1.5, "interband_onset_eV": null, "width_of_clear_window_above_plasmon_eV": 0.28, "reflectance_percent": {"450 nm": 29, "550 nm": 24, "633 nm": 21, "650 nm": 19}, "permittivity_at_633_nm": {"ε1": 5.9, "ε2": 2.9}, "interband_ε2": {"0.5 eV": 2.5, "0.75 eV": 0.99, "1 eV": 0.54, "1.25 eV": 0.37, "1.5 eV": 0.33, "2 eV": 2.9, "3 eV": 7.2, "5 eV": 8.0}, "colour_CIELAB": {"L*": 56, "a*": -1, "b*": -9, "C*": 9}, "sunlight_absorbed_by_an_opaque_piece_percent": 57, "daylight_through_a_10_nm_film_percent": 64, "width_of_hyperbolic_range_eV": 0.0, "absorption_of_a_small_sphere_in_water_um2_per_um3": {"400 to 700 nm": 9.2, "700 to 1350 nm": 22}, "mean_interband_ε2_from_800_to_2500_nm": 0.77}, "structure": {"cell": {"a": 8.068, "c": 19.699}, "sites": [["Y", "6c", 0, 0, 0.2504], ["Y", "18h", 0.1649, 0.8351, 0.5826], ["As", "3a", 0, 0, 0], ["As", "9e", 0.5, 0, 0], ["P", "3b", 0, 0, 0.5], ["S", "9d", 0.5, 0, 0.5]], "relaxed_in": "r²SCAN", "starting_structure": "a calculated one from the Alexandria database"}, "ground_state": {"method": "r²SCAN", "program": "dft", "energy_above_hull_meV_per_atom": 8, "magnetic_order": "none"}, "notes_on_the_results": {"notes": ["The free electrons' plasma energy is 4.53 eV (4.5 across c and 4.6 along c). With the transitions between bands, the lowest plasmon lies at 1.50 eV, where the mean ε₁ rises through zero and ε₂, with the free electrons' part, is 0.94. By axis, the lowest plasmons are: 1.49 eV across c and 1.51 eV along c.", "Up to 8 eV, the mean ε₂ of the transitions between bands has a local peak of 8.2 at 5.2 eV. It is already over 1 at 0.3 eV, the lowest energy that is looked at, so no onset is given. But it falls under 1 higher up. Counting only energies below 5 eV, it stays there longest from 0.75 eV, and that stretch ends at 1.78 eV. It stays under 1 from the plasmon up to 1.78 eV, which is a clear window of 0.28 eV.", "Between 0.5 and 5 eV, a small sphere of it in water absorbs with its most prominent peak at 1.31 eV, where its cross-section for each volume is 110 μm² per μm³ and ε is −3.7 + 1.1i for the polarisation that absorbs most. The sphere's plasmon needs ε₁ near −3.5 and a small ε₂.", "From 6.65 eV to 7.20 eV, ε₁ is negative for one polarisation and positive for another. But to count as hyperbolic it has to be larger in size than ε₂ in both, and no such range is 0.05 eV wide. Within that stretch it comes nearest at 6.86 eV, where ε is −0.56 + 7.4i across c and 0.52 + 6.8i along c."]}, "run_times": {"this_property": ["r²SCAN single point with independent-particle optics (16 atoms, 6×6×6 k-mesh, 231 bands, k·p interpolation between the k-points): 3.6 min on 4 vCPUs (AMD EPYC)."]}}